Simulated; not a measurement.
{"formula": "NiSe", "space_group": "P6_3/mmc", "property": "dielectric response", "method": {"name": "PBEsol+U (U = 6.2 eV on Ni) perturbation theory, at 0 K, in its magnetic order", "program": "dft", "known_error": "In our tests of PBEsol on magnetic insulators, nearly all with a U, the electronic permittivity was typically 17% above the measured one (17 crystals, whose mean errors ran from 5 to 40%), and the static one typically 15% off, mostly too high, and at worst by about 43% (19, many measured at room temperature)."}, "notes": ["The indices and the reflectance, at normal incidence, hold well below the gap and above the vibrations, and the polarisability is by Clausius and Mossotti's relation. A single permittivity is a mean over directions, and the single index and the reflectance follow from the mean electronic permittivity. The principal indices are listed lowest first, and the birefringence is their spread.", "Tensors have x along a and y in the plane of a and b, and a Born tensor is that of the atom at its site's listed position, with a row for each direction of the field.", "The listed frequencies are harmonic, at Γ and transverse, with each degenerate set given once. Stability away from Γ wasn't calculated.", "The remaining notes are on the crystal's structure and ground state.", "r²SCAN's large moments can open a gap in a chalcogenide or pnictide of Fe, Co or Ni that is really a metal, as FeSe is, though a real gap may also be over twice as wide.", "r²SCAN can choose the wrong magnetic order, or give one to a crystal that really has none."], "caution": "Some of these results are doubtful; see the notes after them.", "values": {"static_permittivity": 22.9, "electronic_permittivity": 19.3, "ionic_permittivity": 3.58, "refractive_index": 4.39, "principal_refractive_indices": [4.346, 4.346, 4.488], "birefringence": 0.142, "reflectance_below_the_gap": 0.396, "electronic_polarisability_Å3_per_formula_unit": 6.68, "static_permittivity_tensor": [[22.3, 0, 0], [0, 22.3, 0], [0, 0, 24.1]], "electronic_permittivity_tensor": [[18.9, 0, 0], [0, 18.9, 0], [0, 0, 20.1]], "born_charges_e": [{"site": "Ni", "mean": 1.83, "tensor": [[1.87, 0, 0], [0, 1.87, 0], [0, 0, 1.75]]}, {"site": "Se", "mean": -1.83, "tensor": [[-1.87, 0, 0], [0, -1.87, 0], [0, 0, -1.75]]}], "infrared_active_frequencies_cm-1": [187, 215], "permittivity_that_each_adds": [1.32, 2.26], "other_optical_frequencies_cm-1": [133, 161, 184, 219], "highest_polar_longitudinal_frequency_cm-1": 233}, "structure": {"cell": {"a": 3.681, "c": 5.503}, "sites": [["Ni", "2a", 0, 0, 0], ["Se", "2c", "1/3", "2/3", 0.25]], "relaxed_in": "r²SCAN", "starting_structure": "a measured one from the Crystallography Open Database"}, "ground_state": {"method": "r²SCAN", "program": "dft", "energy_above_hull_meV_per_atom": 0, "magnetic_order": "antiferromagnetic"}, "notes_on_the_results": {"notes": ["Perturbation theory here doesn't take r²SCAN with spin, so the crystal was relaxed again in PBEsol+U, with a U of 6.2 eV on Ni. These results are for that crystal, and the structure that is given is the one from which it began. The new cell is 0.9% larger, and its gap on the k-mesh is 0.40 eV.", "Of the 3.58 that the ions add to the mean permittivity, 2.26 comes from the vibration at 215 cm⁻¹ (kinetic energy 57% Ni and 43% Se) and 1.32 from that at 187 cm⁻¹ (57% Ni and 43% Se). The polar vibrations' mean frequency, weighted by what each adds and taken over inverse squares, is 203 cm⁻¹.", "The lowest optical vibration's kinetic energy is 100% Ni, and the highest one's 100% Ni.", "With so narrow a gap the electronic permittivity can be far off.", "Whether it has a gap depends on its magnetic state, since it is a metal in at least one other that was tried.", "The structure's symmetry forbids piezoelectricity.", "A separate calculation in HSE06, on the structure that is given, gave a mean electronic permittivity of 13.25. HSE06 was usually the nearer to measurement in our tests on magnets, so this record's electronic permittivity and indices may be too high by more than its known error says. But with so narrow a gap HSE06's can be far off too."]}, "run_times": {"this_property": ["PBEsol+U single point, 14 runs (4 atoms, spin-polarised): from 2 s (100 k-points, light settings) to 16 s (800 k-points) on 4 vCPUs, summing to 1.7 min.", "PBEsol+U search for the lowest filling of the orbitals, 2 runs (4 atoms, 48 k-points, spin-polarised, light settings): 2 to 3 s each on 4 vCPUs.", "PBEsol+U relaxation (4 atoms, 384 k-points, spin-polarised, 4 steps): 18 s on 4 vCPUs (AMD EPYC).", "PBEsol+U single point with band energies, 3 runs (4 atoms, 700 k-points, spin-polarised): from 16 s (bands at 51 k-points) to 26 s (bands at 256 k-points) on 4 vCPUs (Intel Xeon), summing to 60 s.", "PBEsol+U DFPT Γ-point phonons, permittivity and Born charges with their ground state (4 atoms, 486 k-points, 600-point k-mesh for the field's response in a reduced basis, spin-polarised): 4.4 min on 16 vCPUs (Intel Xeon).", "Together these used 82 vCPU-minutes."]}}